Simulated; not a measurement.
{"formula": "CaTiAs2", "space_group": "R-3m", "property": "relaxed structure and formation energy", "method": {"name": "r²SCAN", "program": "dft", "known_error": "On compounds other than oxides and halides in our tests, it missed measured formation enthalpies by 0.06 eV per atom and volumes by 1.6% on average. Its competing phases and elements may have used any of our builds. Put on one zero, their energies agreed within 0.13 meV per atom in nine of ten, but about one magnetic run in fifty ended in another state."}, "notes": ["A learned potential took the relaxation's first steps, and DFT finished it. No distortion of lower symmetry was looked for, except any that an order of spins or orbitals brings, so the crystal may be unstable against one.", "The hull is built from a list of measured and predicted phases of these elements, in the same method. Most of those were relaxed by a learned potential and then loosely by DFT, which in a few left the potential's cell as it was.", "In our tests the cohesive energies of 22 transition metals missed by 0.4 eV per atom on average, and a compound carries its elements' errors in proportion.", "The states at the Fermi level are averaged over about 0.1 eV.", "Our list of phases has no other structure of this formula, so none was compared."], "structure": {"cell": {"a": 3.821, "c": 20.081}, "sites": [["Ca", "3a", 0, 0, 0], ["Ti", "3b", 0, 0, 0.5], ["As", "6c", 0, 0, 0.2377]], "relaxed_in": "r²SCAN", "before_relaxation": {"source": "a calculated one from the Alexandria database", "space_group": "R-3m", "cell": {"a": 3.828, "c": 20.201}, "sites": [["Ca", "3a", 0, 0, 0], ["Ti", "3b", 0, 0, 0.5], ["As", "6c", 0, 0, 0.2375]]}}, "values": {"formation_energy_eV_per_atom": -1.184, "energy_above_hull_meV_per_atom": 0, "cohesive_energy_eV_per_atom": 4.31, "band_gap_eV": 0.0, "states_at_fermi_level_per_eV_per_atom": 0.2, "unenhanced_sommerfeld_coefficient_mJ_per_K2_per_mol_of_atoms": 0.48, "density_g_per_cm3": 4.66, "volume_Å3_per_atom": 21.16, "magnetic_order": "none", "dimensions_of_bonding": 3, "is_polar": false, "nearest_neighbours_Å": {"Ti–As": 2.63, "Ca–As": 2.93}, "neighbours": {"Ca": "6 As at 2.93 Å [CaAs₆ octahedron, angles 82 to 98°]", "Ti": "6 As at 2.63 Å [TiAs₆ octahedron, angles 87 to 93°]", "As": "3 Ti at 2.63 Å and 3 Ca at 2.93 Å"}, "shortest_distances_of_other_pairs_Å": {"Ca–Ca": 3.82, "Ti–Ti": 3.82}, "lowest_mixture_of_other_formulas": [{"formula": "CaAs", "space_group": "P-62m", "share_of_atoms": 0.5, "formation_energy_eV_per_atom": -1.288, "structure_is_from": "the Materials Project"}, {"formula": "TiAs", "space_group": "P6_3/mmc", "share_of_atoms": 0.5, "formation_energy_eV_per_atom": -1.06, "structure_is_from": "the Materials Project"}], "energy_above_that_mixture_meV_per_atom": -10}, "notes_on_the_results": {"notes": ["Through its 6 As, Ca shares edges with 6 Ca and 6 Ti, and corners with 6 Ti. Through its 6 As, Ti shares edges with 6 Ca and 6 Ti, and corners with 6 Ca.", "The formation energy is relative to fcc Ca, ω-Ti (lower in r²SCAN than its usual form) and black As (not its usual form).", "The relaxed crystal is itself among the listed phases, one from Alexandria.", "No moments survive from a start with parallel spins.", "Its electrons could fill whole bands, but these overlap the next by at least 0.74 eV."]}, "run_times": {"relaxation_and_ground_state": ["The learned potential PET-MAD, first guess at the structure, which DFT may not use (4 atoms): 17 s on 4 vCPUs (AMD EPYC).", "r²SCAN single point, 3 runs (4 atoms): from 4 s (108 k-points, spin-polarised) to 9 s (400 k-points, spin-polarised, light settings) on 4 vCPUs, summing to 18 s.", "r²SCAN relaxation, 2 runs (4 atoms): 14 s (500 k-points, 4 steps) and 18 s (2,916 k-points, 5 steps) on 4 vCPUs.", "r²SCAN single point with band energies (4 atoms, 500 k-points, bands at 300 k-points): 11 s on 4 vCPUs (Intel Xeon 6975P-C).", "Together these used 5.2 vCPU-minutes."]}}